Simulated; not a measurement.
{"formula": "LaCoB5O10", "space_group": "P2_1/c", "property": "relaxed structure and formation energy", "method": {"name": "r²SCAN+U (U = 2.3 eV on Co)", "program": "dft", "known_error": "On oxides and halides with a U in our tests, it missed measured formation enthalpies by 0.03 eV per atom and volumes by 1% on average. Its competing phases and elements may have used any of our builds. Put on one zero, their energies agreed within 0.13 meV per atom in nine of ten, but about one magnetic run in fifty ended in another state."}, "notes": ["The hull is built from a list of measured and predicted phases of these elements, in the same method. Most of those were relaxed by a learned potential and then loosely by DFT, which in a few left the potential's cell as it was.", "The energies of the metals with a U, and of O₂, F₂ and Cl₂, each have a shift that is fitted to measured formation enthalpies.", "A label such as B1 counts that element's sites, in the structure's order.", "Our list of phases has no other structure of this formula, so none was compared.", "In our tests on oxides, the gap in r²SCAN with a U missed measured ones by 0.5 eV on average, and was about as often too wide as too narrow.", "r²SCAN+U can choose the wrong magnetic order, or give one to a crystal that really has none."], "caution": "Some of these results are doubtful; see the notes after them.", "values": {"formation_energy_eV_per_atom": -2.772, "energy_above_hull_meV_per_atom": 0, "band_gap_eV": 3.94, "gap_is_direct": true, "least_direct_gap_eV": 3.94, "density_g_per_cm3": 4.29, "volume_Å3_per_atom": 9.38, "magnetic_order": "ferromagnetic", "kind_of_order_is_decided_in_this_method": false, "net_moment_μB_per_formula_unit": 3.0, "dimensions_of_bonding": 3, "is_polar": false, "nearest_neighbours_Å": {"B–O": 1.34, "Co–O": 2.08, "La–O": 2.38}, "neighbours": {"La": "10 O at 2.38 to 2.92 Å [1 more O at 3.60 Å]", "Co": "6 O at 2.08 to 2.29 Å", "B1, B3 and B4": "4 O at 1.45 to 1.51 Å", "B2 and B5": "3 O at 1.34 to 1.38 Å", "O1, O7 and O8": "2 B at 1.36 to 1.51 Å (121 to 123° apart) and 1 La at 2.55 to 2.66 Å", "O2": "2 B at 1.48 and 1.49 Å (124° apart) and 2 La at 2.63 and 2.66 Å", "O3": "1 B at 1.34 Å and 2 La at 2.38 and 2.47 Å", "O4 and O5": "2 B at 1.48 to 1.49 Å (121 to 123° apart), 1 Co at 2.24 to 2.29 Å and 1 La at 2.62 to 2.92 Å", "O6 and O9": "2 B at 1.37 to 1.49 Å (119 to 123° apart) and 1 Co at 2.11 Å", "O10": "1 B at 1.37 Å, 2 Co at 2.08 and 2.10 Å and 1 La at 2.57 Å"}, "shortest_distances_of_other_pairs_Å": {"La–B": 2.87, "Co–Co": 3.2, "La–Co": 3.56}, "lowest_mixture_of_other_formulas": [{"formula": "LaB5O9", "space_group": "P2_1/c", "share_of_atoms": 0.504, "formation_energy_eV_per_atom": -2.948, "structure_is_from": "the Materials Project"}, {"formula": "LaCoB3O7", "space_group": "Cmme", "share_of_atoms": 0.302, "formation_energy_eV_per_atom": -2.795, "structure_is_by_analogy": true}, {"formula": "Co4B6O13", "space_group": "I-43m", "share_of_atoms": 0.193, "formation_energy_eV_per_atom": -2.239, "structure_is_from": "the Materials Project"}], "energy_above_that_mixture_meV_per_atom": -7}, "measured": ["Measured at an unlisted temperature: a = 8.850 Å, b = 7.630 Å, c = 12.871 Å and β = 131.41° (Zhurnal Strukturnoi Khimii 16, 71, 1975; COD 1511533). The relaxed volume is 2.1% smaller. In the measured cell, the relaxed fractional coordinates put every atom within 0.29 Å of its measured place.", "Measured: volume 9.59 Å³/atom (diffraction)."], "structure": {"cell": {"a": 8.801, "b": 7.631, "c": 12.674, "beta": 131.47}, "sites": [["La", "4e", 0.054, 0.1856, 0.2352], ["Co", "4e", 0.478, 0.5886, 0.8759], ["B", "4e", 0.0962, 0.6723, 0.6103], ["B", "4e", 0.1585, 0.5931, 0.0079], ["B", "4e", 0.2675, 0.0351, 0.0518], ["B", "4e", 0.3581, 0.583, 0.2677], ["B", "4e", 0.4896, 0.183, 0.9161], ["O", "4e", 0.032, 0.7195, 0.9924], ["O", "4e", 0.0836, 0.1085, 0.9145], ["O", "4e", 0.1202, 0.5387, 0.8913], ["O", "4e", 0.2193, 0.7222, 0.2418], ["O", "4e", 0.2268, 0.521, 0.6428], ["O", "4e", 0.3223, 0.535, 0.1392], ["O", "4e", 0.3171, 0.6251, 0.5098], ["O", "4e", 0.3278, 0.0786, 0.8149], ["O", "4e", 0.4383, 0.1538, 0.1274], ["O", "4e", 0.4404, 0.1552, 0.4336]], "relaxed_in": "r²SCAN+U (U = 2.3 eV on Co)", "before_relaxation": {"source": "a measured one from the Crystallography Open Database", "space_group": "P2_1/c", "cell": {"a": 8.85, "b": 7.63, "c": 12.871, "beta": 131.41}, "sites": [["La", "4e", 0.054, 0.186, 0.236], ["Co", "4e", 0.469, 0.593, 0.872], ["B", "4e", 0.089, 0.666, 0.609], ["B", "4e", 0.161, 0.59, 0.006], ["B", "4e", 0.274, 0.026, 0.057], ["B", "4e", 0.351, 0.577, 0.261], ["B", "4e", 0.484, 0.185, 0.919], ["O", "4e", 0.043, 0.722, 0.995], ["O", "4e", 0.091, 0.098, 0.92], ["O", "4e", 0.158, 0.551, 0.902], ["O", "4e", 0.215, 0.718, 0.236], ["O", "4e", 0.236, 0.517, 0.652], ["O", "4e", 0.309, 0.515, 0.135], ["O", "4e", 0.321, 0.631, 0.512], ["O", "4e", 0.326, 0.076, 0.82], ["O", "4e", 0.444, 0.156, 0.132], ["O", "4e", 0.446, 0.147, 0.432]]}}, "notes_on_the_results": {"notes": ["DFT reaches this structure both by itself and after a learned potential has taken the relaxation's first steps. No distortion of lower symmetry was looked for, except any that an order of spins or orbitals brings, so the crystal may be unstable against one.", "Through its 10 O, La shares edges with 2 La, 1 Co and 5 B, and corners with 2 Co and 7 B. Through its 6 O, Co shares edges with 1 La, 1 Co and 2 B, and corners with 2 La and 6 B. Through its 3 to 4 O, each B shares edges with 0 to 2 La and 0 to 1 Co, and corners with 1 to 2 La, 0 to 2 Co and 2 to 4 B (B–O–B 119 to 124°).", "The formation energy is relative to double hcp La, Co's fitted energy, α-rhombohedral B and O₂'s fitted energy.", "The relaxed crystal is itself among the listed phases, one from the Materials Project, and the Materials Project or the COD lists a sample in its space group.", "The magnetic order is undecided, since the lowest states are too close to rank with confidence.", "Occupations of the d shells' natural orbitals, out of 1 for each spin, with U = 2.3 eV on Co: Co, majority 1.00 × 4, 0.99 and minority 1.00, 0.99, 0.11, 0.08, 0.04.", "The electrons with a U may settle in several states, and this is the lowest that a search found in this cell.", "The band gap is direct, at Γ. Both edges of the gap belong to the minority spin. The conduction bands are as low at the zone-boundary point k = (0.5, 0, 0), to within 0.01 eV. Here k is in the reciprocal axes of the conventional cell."]}, "run_times": {"relaxation_and_ground_state": ["The learned potential PET-OMat, first guess at the structure, which DFT may not use (68 atoms): 14 s on 4 vCPUs (Intel Xeon).", "r²SCAN+U single point, 25 runs: from 15 s (68 atoms, 3×3×3 k-mesh, light settings) to 3.9 min (68 atoms, 75 k-points, spin-polarised) on 16 vCPUs (AMD EPYC), summing to 24 min.", "r²SCAN+U search for the lowest filling of the orbitals, 2 runs (68 atoms, 4 k-points, spin-polarised, light settings): 4.3 to 4.5 min each on 16 vCPUs (AMD EPYC).", "r²SCAN+U search for the lowest filling of the orbitals (68 atoms, 4 k-points, spin-polarised, light settings): 92 s on 4 vCPUs (AMD EPYC).", "r²SCAN+U relaxation, 2 runs (68 atoms, spin-polarised): 44 s (12 k-points, 6 steps) and 65 s (3×3×3 k-mesh, 7 steps) on 16 vCPUs (AMD EPYC).", "r²SCAN+U single point with band energies, 2 runs (68 atoms, 75 k-points, spin-polarised): 2.2 min (bands at 69 k-points) and 2.3 min (bands at 74 k-points) on 16 vCPUs (AMD EPYC).", "Together these used 11 vCPU-hours."]}}